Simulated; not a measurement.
{"formula": "Tl2HgBr2Cl2", "space_group": "C2/m", "property": "effective masses", "method": {"name": "r²SCAN+rVV10 without spin–orbit coupling or phonons, as the bare bands' conductivity masses, averaged over each edge's carriers at 300 K", "program": "The DFT code and BoltzTraP2 26.3.1", "known_error": "In our tests against HSE06 with spin–orbit coupling, r²SCAN's mean masses were 8% off for the electrons of 12 semiconductors and 13% off for the holes of nine, which were mostly too light."}, "notes": ["A carrier's mass is the harmonic mean over directions.", "The distance to the next band is the least at one k-point, among the states within 0.1 eV of the edge.", "Spin–orbit coupling on its heavy atoms can change the masses markedly.", "Coordinates of k are in the reciprocal axes of the conventional cell.", "The remaining notes are on the crystal's structure and ground state.", "Without spin–orbit coupling, the gap in r²SCAN+rVV10 of a halide of Tl or Pb is typically about 10% too narrow."], "structure": {"cell": {"a": 15.531, "b": 4.215, "c": 7.638, "beta": 120.31}, "sites": [["Tl", "4i", 0.1473, 0, 0.6115], ["Hg", "2a", 0, 0, 0], ["Br", "4i", 0.4782, 0, 0.231], ["Cl", "4i", 0.19, 0, 0.2485]], "relaxed_in": "r²SCAN+rVV10", "starting_structure": "a calculated one from the Alexandria database"}, "values": {"electron_mass_mₑ": 0.42, "electron_masses_by_direction_mₑ": {"at 15° from c": 0.68, "across that direction": 0.36}, "electron_density_of_states_mass_mₑ": 0.73, "effective_density_of_conduction_states_at_300_K_per_cm3": 1.6e+19, "conduction_bottom_at": "near k = (0, 0.34, 0)", "distance_to_the_next_conduction_band_eV": 2.22, "hole_mass_mₑ": 0.97, "hole_masses_by_direction_mₑ": {"along b": 0.62, "at 4° from a": 0.81, "at 4° from the normal to the ab plane": 3.9}, "hole_density_of_states_mass_mₑ": 1.4, "effective_density_of_valence_states_at_300_K_per_cm3": 3.9e+19, "valence_top_at": "zone-boundary point k = (1, 0, 0)", "distance_to_the_next_valence_band_eV": 0.24}, "ground_state": {"method": "r²SCAN+rVV10", "program": "dft", "energy_above_hull_meV_per_atom": 39, "magnetic_order": "none"}, "run_times": {"this_property": ["r²SCAN+rVV10 single point with band energies, 2 runs (7 atoms, 48 k-points): 8 s (bands at 1 k-point) and 15 s (bands at 72 k-points) on 4 vCPUs (Intel Xeon).", "r²SCAN+rVV10 single point with band energies, 4 runs (7 atoms, 48 k-points): from 8 s (bands at 287 k-points) to 17 s (bands at 320 k-points) on 16 vCPUs (Intel Xeon), summing to 43 s.", "BoltzTraP2, band interpolation and Boltzmann transport (7 atoms, 3 bands, 588 irreducible k-points): 6 s on 4 vCPUs (Intel Xeon).", "Together these used 13 vCPU-minutes."]}}